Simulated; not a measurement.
{"material": "amorphous Mg₀.₇Ga₀.₃O₁.₁₅ on 4H-SiC", "family": "amorphous insulators on GaN and silicon carbide", "design": {"channel": "4H-SiC", "host": "Mg", "guest": "Ga", "share": 0.3, "nitrogen": 0}, "what": "one cell of amorphous Mg₀.₇Ga₀.₃O₁.₁₅", "formula": "Ga18Mg42O69", "method": "Quenched from the melt with the learned potential PET-MAD, which also gave the vibrations, and relaxed with its cell in r²SCAN (our DFT code). The gap with vibrations is from one snapshot, so its difference from the gap at rest is noisy. A gap is at Γ. It passes over one filled level for every 20 anions, and up to as many empty ones that are spread over fewer than ten atoms. The optical permittivity is from r²SCAN in VASP.", "check_against_measurements": {"summary": "Barriers for holes were compared with 18 photoemission values from three groups, mostly of simple oxides on GaN. A change of insulator within one group's values was 0.63 eV off, against 1.03 eV for predicting no change, but among the metal oxides alone it was hardly better than predicting no change. Barriers for electrons failed the same check (1.6 eV off, no better than no change), and oxynitrides, the interface's own dipole and the other properties are unchecked.", "properties": {"barrier for holes": {"bar": "missed, with an error in a change of 0.63 eV, where 0.5 was allowed and predicting no change gives 1.03", "least_change_taken_as_resolved": "0.65 eV"}}, "failed": {"barrier for electrons": "an error in a change of 1.63 eV, against a bar of 0.50 and 1.60 for predicting no change"}}, "known_limit": "Against 12 measured cases on GaN and SiC, ten of this method's conduction edges were within about 0.8 eV, as often high as low. MgO's was about 3 eV too low, and that of an oxide of Al and Ti 1.5 eV too high. So a change in the barrier for electrons between insulators was no better than predicting none.", "caveats": ["By our own rule, a cell is partly crystallised if its cations' strongest Bragg peak is over half a perfect crystal's. Glassy ones have 0.15 to 0.4 of it, and some lie between.", "The hybrid's gaps of these glasses can miss those of real films by about 2 eV either way. Silica's is 9.9 eV against a measured 8.9 (Afanas'ev and Stesmans, 2000), and MgO's barriers on GaN are 2.3 eV for holes and 0.1 for electrons, against a measured 1.2 and 2.8 (Supardan and colleagues, 2019)."], "quench_ps": 14.4, "partly_crystallised": false, "density_g_cm3": 3.631, "optical_permittivity_zz": 3.041, "gap_ev": {"r2scan": 2.755, "hse06": 3.795, "dielectric_dependent_pbe0": 5.282, "dielectric_dependent_pbe0_with_vibrations": 5.151}, "cations": {"Ga": {"anions_around": 4.222, "median_bond_angstrom": 1.868}, "Mg": {"anions_around": 4.452, "median_bond_angstrom": 2.009}}, "largest_force_left_ev_angstrom": 0.024, "structure_from_learned_potential": {"lattice_angstrom": [[11.582, 0.0, 0.0], [0.0, 11.582, 0.0], [0.0, 0.0, 11.582]], "sites_fractional": [["Mg", 0.5274, 0.2505, 0.018], ["Mg", 0.1686, 0.1059, 0.3631], ["Mg", 0.3387, 0.039, 0.9204], ["O", 0.0936, 0.5745, 0.975], ["O", 0.5132, 0.1134, 0.1091], ["Mg", 0.5587, 0.8713, 0.9381], ["Ga", 0.1151, 0.3453, 0.5411], ["O", 0.3021, 0.1741, 0.8177], ["Mg", 0.5121, 0.6973, 0.1642], ["Mg", 0.6825, 0.3145, 0.3787], ["O", 0.8133, 0.7745, 0.7398], ["Mg", 0.7819, 0.0958, 0.2821], ["O", 0.6993, 0.9855, 0.6605], ["O", 0.2602, 0.0834, 0.064], ["Mg", 0.5052, 0.9616, 0.1998], ["O", 0.5894, 0.2153, 0.8654], ["Ga", 0.0879, 0.9452, 0.9277], ["O", 0.0571, 0.7006, 0.4137], ["O", 0.3155, 0.6018, 0.0203], ["O", 0.9906, 0.8169, 0.8857], ["O", 0.48, 0.5296, 0.7004], ["O", 0.9351, 0.8794, 0.5436], ["Mg", 0.6928, 0.8092, 0.6267], ["Ga", 0.9006, 0.7601, 0.4343], ["Mg", 0.1766, 0.6393, 0.1116], ["O", 0.1862, 0.4936, 0.5464], ["O", 0.9949, 0.681, 0.1454], ["Mg", 0.5096, 0.5367, 0.9212], ["O", 0.8031, 0.7314, 0.007], ["Mg", 0.5783, 0.0534, 0.4411], ["O", 0.7022, 0.9701, 0.9283], ["O", 0.0562, 0.9349, 0.0934], ["Mg", 0.4415, 0.2883, 0.8068], ["O", 0.6674, 0.4849, 0.8915], ["O", 0.2385, 0.8932, 0.9181], ["O", 0.5507, 0.2032, 0.3646], ["Mg", 0.8366, 0.3096, 0.1441], ["O", 0.1948, 0.5594, 0.2706], ["O", 0.8103, 0.2106, 0.7939], ["O", 0.0807, 0.174, 0.2041], ["O", 0.4614, 0.961, 0.8302], ["O", 0.4376, 0.3773, 0.9503], ["Ga", 0.6037, 0.4929, 0.6116], ["Mg", 0.8167, 0.7041, 0.1754], ["O", 0.3042, 0.6971, 0.7973], ["O", 0.0915, 0.9666, 0.7489], ["Mg", 0.2237, 0.8353, 0.7564], ["Mg", 0.7011, 0.8686, 0.3309], ["Mg", 0.0256, 0.4244, 0.0301], ["Mg", 0.3567, 0.9672, 0.4386], ["Ga", 0.6436, 0.4601, 0.1477], ["Ga", 0.1078, 0.6329, 0.5592], ["Mg", 0.3245, 0.1518, 0.6403], ["O", 0.9626, 0.6124, 0.6218], ["O", 0.1075, 0.952, 0.326], ["Mg", 0.3629, 0.4499, 0.079], ["O", 0.8954, 0.5732, 0.8758], ["Mg", 0.9931, 0.2922, 0.3164], ["O", 0.6344, 0.3609, 0.5329], ["O", 0.4492, 0.0622, 0.5573], ["Ga", 0.9754, 0.6831, 0.9785], ["O", 0.1355, 0.7717, 0.6279], ["O", 0.873, 0.8237, 0.2898], ["Mg", 0.6851, 0.063, 0.0707], ["Ga", 0.0936, 0.0773, 0.6336], ["O", 0.2477, 0.4284, 0.7827], ["O", 0.8418, 0.1257, 0.1239], ["O", 0.6608, 0.7113, 0.2521], ["Ga", 0.4858, 0.5162, 0.3677], ["Ga", 0.6992, 0.624, 0.3805], ["O", 0.0334, 0.2823, 0.783], ["Ga", 0.8485, 0.6193, 0.7339], ["Mg", 0.2304, 0.5655, 0.8733], ["O", 0.5234, 0.7994, 0.622], ["O", 0.5174, 0.9061, 0.3745], ["O", 0.1571, 0.32, 0.9911], ["O", 0.5698, 0.5993, 0.481], ["Mg", 0.6869, 0.0905, 0.8047], ["Mg", 0.3346, 0.4503, 0.6407], ["O", 0.1688, 0.2231, 0.6267], ["Mg", 0.2495, 0.4036, 0.3253], ["O", 0.7457, 0.0233, 0.4288], ["Mg", 0.8735, 0.4999, 0.5283], ["Ga", 0.8307, 0.0044, 0.5582], ["O", 0.2048, 0.0222, 0.5294], ["Mg", 0.4857, 0.2834, 0.5004], ["Mg", 0.223, 0.9601, 0.1819], ["Mg", 0.1349, 0.867, 0.474], ["O", 0.5259, 0.7084, 0.8948], ["Mg", 0.7226, 0.3252, 0.9026], ["O", 0.675, 0.981, 0.212], ["Ga", 0.1877, 0.2908, 0.829], ["Ga", 0.9905, 0.0782, 0.1099], ["O", 0.408, 0.2977, 0.6423], ["Ga", 0.9397, 0.218, 0.8902], ["O", 0.8871, 0.3329, 0.9838], ["Ga", 0.2081, 0.2235, 0.1059], ["O", 0.5158, 0.5369, 0.1046], ["O", 0.146, 0.2859, 0.3943], ["O", 0.9574, 0.3593, 0.5341], ["O", 0.2997, 0.7975, 0.4419], ["Mg", 0.9862, 0.8269, 0.6995], ["Mg", 0.4764, 0.7593, 0.4583], ["O", 0.6304, 0.4659, 0.3093], ["Mg", 0.3588, 0.7591, 0.9604], ["O", 0.669, 0.3147, 0.0901], ["O", 0.7398, 0.7599, 0.4728], ["O", 0.9424, 0.1115, 0.5919], ["O", 0.3188, 0.3167, 0.1877], ["O", 0.3266, 0.0581, 0.2979], ["Mg", 0.4284, 0.1844, 0.2429], ["O", 0.825, 0.2598, 0.313], ["O", 0.9905, 0.4125, 0.1996], ["O", 0.7527, 0.5343, 0.6433], ["Ga", 0.7619, 0.5788, 0.9678], ["O", 0.8562, 0.5833, 0.3811], ["O", 0.4255, 0.6524, 0.3094], ["Ga", 0.2689, 0.7016, 0.3169], ["Mg", 0.0354, 0.8327, 0.2289], ["Mg", 0.009, 0.5638, 0.2772], ["O", 0.0081, 0.0889, 0.9478], ["O", 0.3897, 0.4096, 0.423], ["Mg", 0.9097, 0.26, 0.6631], ["Mg", 0.5133, 0.9597, 0.6744], ["O", 0.2182, 0.7849, 0.1916], ["Mg", 0.461, 0.6956, 0.7393], ["Mg", 0.8154, 0.8526, 0.8929], ["O", 0.7823, 0.5327, 0.1201], ["O", 0.4665, 0.8411, 0.0844]]}, "structure_after_r2scan": {"lattice_angstrom": [[11.709, 0.027, -0.078], [0.027, 11.361, -0.065], [-0.078, -0.065, 11.62]], "sites_fractional": [["Mg", 0.5274, 0.2491, 0.0136], ["Mg", 0.1693, 0.1088, 0.365], ["Mg", 0.335, 0.0373, 0.921], ["O", 0.0935, 0.5773, 0.975], ["O", 0.5108, 0.1132, 0.1073], ["Mg", 0.5574, 0.8725, 0.9384], ["Ga", 0.116, 0.3472, 0.5428], ["O", 0.3, 0.1718, 0.8165], ["Mg", 0.5123, 0.6962, 0.1636], ["Mg", 0.6817, 0.3078, 0.3804], ["O", 0.8094, 0.7744, 0.7417], ["Mg", 0.7888, 0.0904, 0.2815], ["O", 0.6971, 0.988, 0.6573], ["O", 0.2588, 0.0828, 0.0634], ["Mg", 0.51, 0.9618, 0.1986], ["O", 0.5887, 0.2136, 0.8611], ["Ga", 0.0877, 0.9441, 0.9276], ["O", 0.0541, 0.6998, 0.4159], ["O", 0.3141, 0.6041, 0.0222], ["O", 0.9881, 0.8171, 0.8851], ["O", 0.484, 0.5282, 0.6991], ["O", 0.9321, 0.879, 0.5477], ["Mg", 0.6923, 0.8088, 0.6256], ["Ga", 0.8991, 0.7622, 0.4343], ["Mg", 0.1768, 0.6414, 0.1119], ["O", 0.1885, 0.4953, 0.5469], ["O", 0.9939, 0.682, 0.147], ["Mg", 0.5115, 0.5334, 0.9192], ["O", 0.8036, 0.7337, 0.009], ["Mg", 0.5805, 0.0522, 0.445], ["O", 0.6993, 0.9725, 0.9258], ["O", 0.0573, 0.9336, 0.0937], ["Mg", 0.4393, 0.2856, 0.8035], ["O", 0.6675, 0.4843, 0.8893], ["O", 0.2357, 0.8897, 0.9199], ["O", 0.5484, 0.1994, 0.3635], ["Mg", 0.8379, 0.3118, 0.1449], ["O", 0.1951, 0.5598, 0.2714], ["O", 0.8114, 0.2127, 0.7922], ["O", 0.0823, 0.1757, 0.2028], ["O", 0.4511, 0.9511, 0.8285], ["O", 0.4356, 0.3757, 0.9476], ["Ga", 0.6061, 0.49, 0.6115], ["Mg", 0.8167, 0.7037, 0.1765], ["O", 0.3065, 0.6952, 0.7951], ["O", 0.0922, 0.9672, 0.7506], ["Mg", 0.2286, 0.8386, 0.7551], ["Mg", 0.7005, 0.8684, 0.3307], ["Mg", 0.0248, 0.4259, 0.0308], ["Mg", 0.3595, 0.9682, 0.4364], ["Ga", 0.6444, 0.4572, 0.1474], ["Ga", 0.1067, 0.6335, 0.5602], ["Mg", 0.3187, 0.1488, 0.638], ["O", 0.9637, 0.6186, 0.627], ["O", 0.1059, 0.9542, 0.33], ["Mg", 0.3633, 0.4497, 0.0771], ["O", 0.8934, 0.5708, 0.8785], ["Mg", 0.9926, 0.2939, 0.3174], ["O", 0.632, 0.3526, 0.535], ["O", 0.4497, 0.0636, 0.5571], ["Ga", 0.9737, 0.6845, 0.9803], ["O", 0.1388, 0.7745, 0.6271], ["O", 0.8726, 0.8275, 0.291], ["Mg", 0.6857, 0.0667, 0.0709], ["Ga", 0.0915, 0.0771, 0.6351], ["O", 0.2467, 0.4298, 0.7819], ["O", 0.844, 0.1233, 0.124], ["O", 0.6614, 0.7094, 0.251], ["Ga", 0.4884, 0.5114, 0.366], ["Ga", 0.6993, 0.6222, 0.3796], ["O", 0.0313, 0.2887, 0.7849], ["Ga", 0.8482, 0.6171, 0.7363], ["Mg", 0.2287, 0.5675, 0.8748], ["O", 0.5249, 0.7985, 0.6215], ["O", 0.519, 0.9055, 0.3728], ["O", 0.1562, 0.3221, 0.9899], ["O", 0.5725, 0.5962, 0.4797], ["Mg", 0.6908, 0.0923, 0.8007], ["Mg", 0.3348, 0.4542, 0.6447], ["O", 0.1653, 0.2248, 0.6311], ["Mg", 0.2497, 0.403, 0.3256], ["O", 0.7464, 0.0255, 0.4288], ["Mg", 0.8761, 0.5053, 0.5276], ["Ga", 0.8297, 0.0064, 0.5594], ["O", 0.2078, 0.023, 0.5347], ["Mg", 0.4823, 0.2781, 0.5011], ["Mg", 0.2215, 0.9624, 0.1823], ["Mg", 0.1401, 0.8663, 0.4741], ["O", 0.5268, 0.7066, 0.896], ["Mg", 0.7228, 0.3235, 0.9029], ["O", 0.6771, 0.9805, 0.2097], ["Ga", 0.1861, 0.2913, 0.8274], ["Ga", 0.9916, 0.0796, 0.1082], ["O", 0.4022, 0.2967, 0.6401], ["Ga", 0.9406, 0.2203, 0.8889], ["O", 0.8866, 0.3333, 0.9859], ["Ga", 0.2062, 0.2253, 0.105], ["O", 0.5168, 0.5333, 0.1033], ["O", 0.1456, 0.2868, 0.3961], ["O", 0.9601, 0.3632, 0.5336], ["O", 0.303, 0.7967, 0.4425], ["Mg", 0.9876, 0.8227, 0.6997], ["Mg", 0.479, 0.758, 0.4582], ["O", 0.6316, 0.4612, 0.3084], ["Mg", 0.3603, 0.7602, 0.9589], ["O", 0.6709, 0.3095, 0.0861], ["O", 0.7389, 0.7614, 0.4718], ["O", 0.9417, 0.1138, 0.5944], ["O", 0.3172, 0.3187, 0.1865], ["O", 0.323, 0.0618, 0.2997], ["Mg", 0.426, 0.1853, 0.241], ["O", 0.8255, 0.2593, 0.3133], ["O", 0.9901, 0.4137, 0.2001], ["O", 0.7554, 0.5307, 0.6414], ["Ga", 0.7612, 0.5788, 0.9682], ["O", 0.8561, 0.5845, 0.3807], ["O", 0.4282, 0.65, 0.3077], ["Ga", 0.2738, 0.7002, 0.3158], ["Mg", 0.0337, 0.8354, 0.231], ["Mg", 0.0125, 0.5665, 0.2787], ["O", 0.0072, 0.0891, 0.9474], ["O", 0.3911, 0.4064, 0.4189], ["Mg", 0.9101, 0.2666, 0.6636], ["Mg", 0.5111, 0.9605, 0.6763], ["O", 0.2188, 0.7868, 0.1952], ["Mg", 0.4625, 0.6968, 0.7402], ["Mg", 0.8146, 0.8545, 0.894], ["O", 0.7807, 0.5307, 0.1195], ["O", 0.4672, 0.8413, 0.0836]]}, "run_times": ["r²SCAN and HSE06 on the channel's crystal in our DFT code (8 atoms): 8 s on 16 vCPUs (Intel Xeon).", "melt, quench and vibrations of the glass with PET-MAD, 6 runs (129 atoms): 2,548 to 2,621 s each on 4 vCPUs (AMD EPYC).", "r²SCAN relaxation of the glass in our DFT code, 6 runs (129 atoms): 105 to 604 s each on 16 vCPUs (AMD EPYC, Intel Xeon).", "levels of the glass in our DFT code, once with HSE06 and twice with dielectric-dependent PBE0, 6 runs (129 atoms): 422 to 652 s each on 16 vCPUs (AMD EPYC, Intel Xeon).", "melt and quench of the insulator on the channel with PET-MAD, 10 runs (296 atoms): 717 to 1,829 s each on 16 vCPUs (AMD EPYC, Intel Xeon).", "r²SCAN relaxation of the stack in our DFT code, 10 runs (392 atoms): 212 to 439 s each on 16 vCPUs (AMD EPYC, Intel Xeon)."]}